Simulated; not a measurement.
{"formula": "ZnSc2S4", "space_group": "Fd-3m", "property": "relaxed structure and ground state", "method": {"name": "vdW-DF-cx", "program": "VASP 6.6.1", "in_general": "The crystal is relaxed with density functional theory in VASP, a plane-wave PAW code, using vdW-DF-cx, a nonlocal van der Waals functional, with spin. DFT starts from a learned potential's guess (PET-MAD or PET-OMat) where that lies near the starting structure, and from the starting structure too where the guess goes far. A few collinear magnetic orders are tried wherever a moment survives, and the relaxation keeps the starting symmetry unless such an order lowers it. All this is at 0 K, for perfectly ordered crystals, without zero-point energy, spin–orbit coupling or a Hubbard U. VASP gives the energies, forces and stresses, and our own optimiser moves the atoms and the cell, with the stress corrected for the finite cutoff."}, "values": {"volume_Å3_per_atom": 20.22, "density_g_per_cm3": 3.33, "formation_energy_eV_per_atom": -1.682, "band_gap_eV": 0.47, "least_direct_gap_eV": 0.47, "magnetic_order": "none"}, "structure": {"origin_choice": 2, "cell": {"a": 10.424}, "sites": [["Zn", "8a", 0.125, 0.125, 0.125], ["Sc", "16d", 0.5, 0.5, 0.5], ["S", "32e", 0.2545, 0.2545, 0.2545]], "relaxed_in": "vdW-DF-cx", "starting_structure": "a calculated one from the Materials Project", "before_relaxation": {"space_group": "Fd-3m", "origin_choice": 2, "cell": {"a": 10.5}, "sites": [["Zn", "8a", 0.125, 0.125, 0.125], ["Sc", "16d", 0.5, 0.5, 0.5], ["S", "32e", 0.2544, 0.2544, 0.2544]]}}, "notes_on_the_results": {"notes": ["Relaxed ZnSc₂S₄: space group Fd-3m, 14 atoms in the primitive cell, 20.22 Å³ per atom, 3.33 g/cm³", "Neighbours: Zn has 4 S at 2.34 Å [ZnS₄ tetrahedron]. Sc has 6 S at 2.56 Å [ScS₆ octahedron]. S has 1 Zn at 2.34 Å and 3 Sc at 2.56 Å. The shortest Sc–Sc distance is 3.69 Å.", "Formation energy: −1.682 eV per atom, from hcp Zn (space group P6_3/mmc), hcp Sc (space group P6_3/mmc) and orthorhombic S₈ (space group Fddd).", "Magnetism: no moments survive from a start with parallel spins.", "Band gap (vdW-DF-cx): 0.47 eV, direct, at Γ."]}, "run_times": {"this_calculation": ["VASP, vdW-DF-cx single point, 2 runs (14 atoms): 80 s (16 k-points, spin-polarised, light settings) and 1.9 min (4×4×4 k-mesh) on 16 vCPUs.", "The learned potential PET-OMat, finite-difference Hessian to precondition DFT's relaxation (14 atoms): 13 s on 4 vCPUs (AMD EPYC).", "VASP, vdW-DF-cx relaxation (14 atoms, 4×4×4 k-mesh, 3 steps): 5.0 min on 16 vCPUs (AMD EPYC).", "VASP, vdW-DF-cx single point with band energies (14 atoms, 4×4×4 k-mesh, bands at 34 k-points): 3.5 min on 16 vCPUs (AMD EPYC).", "Together these used 3.1 vCPU-hours."]}}